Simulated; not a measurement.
{"formula": "Pd2Pt5Cu2", "space_group": "C2/m", "property": "electric field gradients and quadrupole couplings", "method": {"name": "r²SCAN", "program": "our DFT code", "known_error": "These runs use's own PAW data, which differ from the ground state's."}, "notes": ["The gradients are for atoms at rest. Vzz is the tensor's principal value of largest size. A coupling is the size of eQVzz/h, for the isotope's tabulated quadrupole moment Q (Stone, IAEA, INDC(NDS)-0833, 2021). A site's number counts its element's sites in the structure's order.", "Spin–orbit coupling is left out, which can move the gradients at and beside Pt. In our tests it moved some heavy elements' by next to nothing, and Bi's in Bi₂Se₃ by over half."], "caution": "Some of these results are doubtful; see the notes after them.", "values": {"sites": {"Pd": {"Vzz_1e21_V_per_m2": -0.83, "asymmetry": 0.9, "isotope": "105Pd", "quadrupole_coupling_size_MHz": 13.2, "highest_NQR_line_MHz": 3.56}, "Pt1": {"Vzz_1e21_V_per_m2": -2.83, "asymmetry": 0.9, "Vzz_axis": "towards a neighbouring Cu"}, "Pt2": {"Vzz_1e21_V_per_m2": -1.27, "asymmetry": 0.4, "Vzz_axis": "along a"}, "Pt3": {"Vzz_1e21_V_per_m2": -1.8, "asymmetry": 0.95, "Vzz_axis": "at 17° to its shortest bond (to Cu)"}, "Cu": {"Vzz_1e21_V_per_m2": 0.88, "asymmetry": 0.09, "isotope": "63Cu", "quadrupole_coupling_size_MHz": 4.69, "highest_NQR_line_MHz": 2.35}}}, "structure": {"cell": {"a": 11.543, "b": 3.889, "c": 6.1, "beta": 108.45}, "sites": [["Pd", "4i", 0.3324, 0, 0.0012], ["Pt", "2a", 0, 0, 0], ["Pt", "4i", 0.1156, 0, 0.6607], ["Pt", "4i", 0.439, 0, 0.6623], ["Cu", "4i", 0.2223, 0, 0.3353]], "relaxed_in": "r²SCAN", "starting_structure": "a calculated one from the Alexandria database"}, "ground_state": {"method": "r²SCAN", "program": "our DFT code", "energy_above_hull_meV_per_atom": 38, "magnetic_order": "none"}, "notes_on_the_results": {"notes": ["By Löwdin's projections in our DFT code, Pt1's d orbitals hold 9.00 electrons, and dxy + dx²−y² − (dxz + dyz)/2 − dz² is −0.12, with z along the axis of Vzz; Pt2's d orbitals hold 9.03 electrons, and dxy + dx²−y² − (dxz + dyz)/2 − dz² is −0.07, with z along the axis of Vzz; Pt3's d orbitals hold 9.02 electrons, and dxy + dx²−y² − (dxz + dyz)/2 − dz² is −0.11, with z along the axis of Vzz. These counts move charge from anions to cations, so they compare only between sites with like neighbours, and to about 0.03 electron. A positive imbalance makes Vzz more positive, but uneven p orbitals, which aren't counted, often outweigh it.", "The gradient at Pd, Pt1, Pt2 and Pt3 is what is left of large parts that cancel. In our repeats of gradients over 0.3 × 10²¹ V/m² that passed our other checks, our DFT code's and VASP's sizes differed by over a quarter at 3 of 36 sites of Pd.", "At Pd and Cu, a coarser mesh of k-points may change the gradient by up to a quarter, or by 0.04 × 10²¹ V/m² where it is small.", "We haven't compared a gradient at Pt1, Pt2 and Pt3 with measurement, so the known error doesn't cover it.", "Where the asymmetry is near 1, Vzz's sign and axis say little."]}, "run_times": {"this_property": ["Our DFT code, r²SCAN single point with electric field gradients (9 atoms, 3,240 k-points): 2.8 min on 16 vCPUs (Intel Xeon).", "Our DFT code, r²SCAN single point with electric field gradients on a coarser k-mesh as a check (9 atoms, 1,617 k-points): 41 s on 16 vCPUs (Intel Xeon).", "Our DFT code, r²SCAN single point (9 atoms, 784 k-points): 26 s on 16 vCPUs (AMD EPYC).", "Together these used 62 vCPU-minutes."]}}